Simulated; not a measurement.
{"formula": "NbCo2Zn", "space_group": "P4/mmm", "property": "relaxed structure and formation energy", "method": {"name": "r²SCAN", "program": "dft", "known_error": "On magnetic metals in our tests, it missed measured formation enthalpies by 0.08 eV per atom and volumes by 2% on average. Its competing phases and elements may have used any of our builds. Put on one zero, their energies agreed within 0.13 meV per atom in nine of ten, but about one magnetic run in fifty ended in another state."}, "notes": ["A learned potential took the relaxation's first steps, and DFT finished it. No distortion of lower symmetry was looked for, except any that an order of spins or orbitals brings, so the crystal may be unstable against one.", "The hull is built from a list of measured and predicted phases of these elements, in the same method. Most of those were relaxed by a learned potential and then loosely by DFT, which in a few left the potential's cell as it was.", "In our tests the cohesive energies of 22 transition metals missed by 0.4 eV per atom on average, and a compound carries its elements' errors in proportion.", "The states at the Fermi level are averaged over about 0.1 eV.", "The formation energy is relative to bcc Nb, ferromagnetic fcc Co (lower in r²SCAN than its usual form) and hcp Zn.", "r²SCAN puts the magnetic metals Cr, Fe and Co too low in energy beside many of their compounds, so one that has been made can seem unstable, most of all where that element is among its competing phases. In our tests, the formation energies of CoSb, Co₂P, Zr₂Co, HfCo₂, FeGe, FeSi and Cr₃Si lay about 0.1 to 0.2 eV per atom above measured ones, but those of Pt's alloys with Cr or Fe (CrPt₃, FePt, FePt₃ and Fe₃Pt) lay about as far below.", "r²SCAN can give a metal moments that are too large, or that the real one lacks, and can choose the wrong order."], "caution": "Some of these results are doubtful; see the notes after them.", "structure": {"cell": {"a": 3.023, "c": 5.772}, "sites": [["Nb", "1a", 0, 0, 0], ["Co", "2h", 0.5, 0.5, 0.2578], ["Zn", "1b", 0, 0, 0.5]], "relaxed_in": "r²SCAN", "before_relaxation": {"source": "a calculated one from the Open Quantum Materials Database", "space_group": "P4/mmm", "cell": {"a": 3.075, "c": 5.554}, "sites": [["Nb", "1a", 0, 0, 0], ["Co", "2h", 0.5, 0.5, 0.2518], ["Zn", "1b", 0, 0, 0.5]]}}, "values": {"formation_energy_eV_per_atom": -0.069, "energy_above_hull_meV_per_atom": 113, "cohesive_energy_eV_per_atom": 4.41, "band_gap_eV": 0.0, "states_at_fermi_level_per_eV_per_atom": 0.49, "unenhanced_sommerfeld_coefficient_mJ_per_K2_per_mol_of_atoms": 1.16, "density_g_per_cm3": 8.7, "volume_Å3_per_atom": 13.18, "magnetic_order": "antiferromagnetic", "kind_of_order_is_decided_in_this_method": true, "net_moment_μB_per_formula_unit": 0.0, "dimensions_of_bonding": 3, "is_polar": false, "nearest_neighbours_Å": {"Co–Zn": 2.55, "Nb–Co": 2.6}, "neighbours": {"Nb": "8 Co at 2.60 Å, 2 Zn at 2.89 Å and 4 Nb at 3.02 Å", "Co": "4 Zn at 2.55 Å, 4 Nb at 2.60 Å and 6 Co (1 at 2.80, 1 at 2.98 and 4 at 3.02 Å)", "Zn": "8 Co at 2.55 Å and 2 Nb at 2.89 Å"}, "shortest_distances_of_other_pairs_Å": {"Zn–Zn": 3.02}, "lowest_mixture_of_other_formulas": [{"formula": "NbZn2", "space_group": "P6_3/mmc", "share_of_atoms": 0.375, "formation_energy_eV_per_atom": -0.232, "structure_is_from": "the Materials Project"}, {"formula": "Co", "share_of_atoms": 0.375}, {"formula": "NbCo", "space_group": "Pm-3m", "share_of_atoms": 0.25, "formation_energy_eV_per_atom": -0.127, "structure_is_from": "the Materials Project"}], "energy_above_that_mixture_meV_per_atom": 50}, "notes_on_the_results": {"notes": ["The crystal lies 113 meV per atom above another structure of this formula, one from the Materials Project in space group Fm-3m. That structure has a formation energy of −0.182 eV per atom and 13.0 Å³ per atom, and is listed with 4 atoms in its primitive cell. On its own mesh of k-points, that structure's gap is zero in r²SCAN.", "In its magnetic order, a distortion strains the crystal by up to 2.1%, which is averaged out in the structure that is given."]}, "run_times": {"relaxation_and_ground_state": ["The learned potential PET-OMat, first guess at the structure, which DFT may not use (4 atoms): 9 s on 4 vCPUs (AMD EPYC).", "r²SCAN single point, 16 runs: from 5 s (4 atoms, 192 k-points, spin-polarised) to 32 s (8 atoms, 288 k-points, spin-polarised, light settings) on 4 vCPUs, summing to 3.8 min.", "r²SCAN single point, 2 runs (spin-polarised): 9 s (16 atoms, 160 k-points, light settings) and 14 s (8 atoms, 792 k-points) on 16 vCPUs (AMD EPYC).", "r²SCAN relaxation, 2 runs (4 atoms, 720 k-points, spin-polarised, 7 steps): 29 to 52 s each on 4 vCPUs (Intel Xeon).", "r²SCAN relaxation, 3 runs (spin-polarised): from 15 s (8 atoms, 792 k-points, 4 steps) to 23 s (4 atoms, 3,872 k-points, 6 steps) on 16 vCPUs, summing to 56 s.", "r²SCAN single point with band energies (8 atoms, 792 k-points, bands at 348 k-points, spin-polarised): 17 s on 16 vCPUs (AMD EPYC).", "Together these used 47 vCPU-minutes."]}}